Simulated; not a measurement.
{"formula": "Au5Zn8", "space_group": "I-43m", "property": "electric field gradients and quadrupole couplings", "method": {"name": "r²SCAN", "program": "dft", "known_error": "These runs use's own PAW data, which differ from the ground state's."}, "notes": ["The gradients are for atoms at rest. Vzz is the tensor's principal value of largest size. A coupling is the size of eQVzz/h, for the isotope's tabulated quadrupole moment Q (Stone, IAEA, INDC(NDS)-0833, 2021). A site's number counts its element's sites in the structure's order.", "Spin–orbit coupling is left out, which can move the gradients at and beside Au. In our tests it moved some heavy elements' by next to nothing, and Bi's in Bi₂Se₃ by over half."], "caution": "Some of these results are doubtful; see the notes after them.", "values": {"sites": {"Au1": {"Vzz_1e21_V_per_m2": 11.5, "asymmetry": 0.0, "Vzz_axis": "along ⟨111⟩", "isotope": "197Au", "quadrupole_coupling_size_MHz": 152, "highest_NQR_line_MHz": 75.8}, "Au2": {"Vzz_1e21_V_per_m2": 13.7, "asymmetry": 0.94, "Vzz_axis": "along ⟨110⟩", "isotope": "197Au", "quadrupole_coupling_size_MHz": 181, "highest_NQR_line_MHz": 103}, "Zn1": {"Vzz_1e21_V_per_m2": 4.15, "asymmetry": 0.0, "isotope": "67Zn", "quadrupole_coupling_size_MHz": 12.2, "highest_NQR_line_MHz": 3.67}, "Zn2": {"Vzz_1e21_V_per_m2": -4.97, "asymmetry": 0.55, "isotope": "67Zn", "quadrupole_coupling_size_MHz": 14.6, "highest_NQR_line_MHz": 4.17}}}, "structure": {"cell": {"a": 9.304}, "sites": [["Au", "8c", 0.1894, 0.1894, 0.1894], ["Au", "12e", 0.3517, 0, 0], ["Zn", "8c", 0.3936, 0.3936, 0.3936], ["Zn", "24g", 0.1836, 0.1836, 0.4735]], "relaxed_in": "r²SCAN", "starting_structure": "a measured one from the Crystallography Open Database"}, "ground_state": {"method": "r²SCAN", "program": "dft", "energy_above_hull_meV_per_atom": 26, "magnetic_order": "none"}, "notes_on_the_results": {"notes": ["By Löwdin's projections in the DFT code, Au1's d orbitals hold 9.76 electrons, and dxy + dx²−y² − (dxz + dyz)/2 − dz² is −0.04, with z along the axis of Vzz; Au2's d orbitals hold 9.77 electrons, and dxy + dx²−y² − (dxz + dyz)/2 − dz² is −0.02, with z along the axis of Vzz. These counts move charge from anions to cations, so they compare only between sites with like neighbours, and to about 0.03 electron. A positive imbalance makes Vzz more positive, but uneven p orbitals, which aren't counted, often outweigh it.", "The gradient at Au1 and Au2 is less sure than the known error says. Those of linear gold(I) were 11 to 38% too small, and those of square-planar gold(III) up to 1.9 mm/s off, most of all where the measured one is near zero.", "At Zn1 and Zn2, a coarser mesh of k-points may change the gradient by up to a quarter, or by 0.04 × 10²¹ V/m² where it is small.", "Where the asymmetry is near 1, Vzz's sign and axis say little."]}, "run_times": {"this_property": ["r²SCAN single point with electric field gradients (26 atoms, 7×7×7 k-mesh): 2.4 min on 4 vCPUs (Intel Xeon).", "r²SCAN single point with electric field gradients on a coarser k-mesh as a check (26 atoms, 5×5×5 k-mesh): 68 s on 4 vCPUs (Intel Xeon).", "r²SCAN single point (26 atoms, 6×6×6 k-mesh): 74 s on 4 vCPUs (AMD EPYC).", "Together these used 19 vCPU-minutes."]}}